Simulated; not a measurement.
{"formula": "Mg2V2O7", "space_group": "P-1", "property": "band gap", "method": {"name": "HSE06, without phonons or spin–orbit coupling, but for the values that name the coupling", "program": "dft", "known_error": "In our tests on 35 oxides of early transition metals to which it gave over 4 eV, HSE06's gap was always wider than the measured one, mostly an edge of absorption, by 1.0 eV on average."}, "notes": ["Coordinates of k are in the reciprocal axes of the conventional cell.", "The remaining notes are on the crystal's structure and ground state.", "A real form can lie above another if it is made at high pressure or temperature. DFT can also misrank two forms, as r²SCAN puts rutile above anatase, and hcp Co above bcc."], "values": {"band_gap_eV": 4.32, "gap_type": "indirect, but nearly direct", "valence_top_at": "Γ", "conduction_bottom_at": "zone-boundary point k = (0, 0, 0.5)", "least_direct_gap_eV": 4.34, "least_direct_gap_at": "Γ", "band_gap_with_spin_orbit_eV": 4.31}, "structure": {"cell": {"a": 4.93, "b": 5.406, "c": 10.592, "alpha": 101.01, "beta": 102.39, "gamma": 98.56}, "sites": [["Mg", "2i", 0.012, 0.2896, 0.084], ["Mg", "2i", 0.074, 0.2869, 0.5832], ["V", "2i", 0.3575, 0.2906, 0.8634], ["V", "2i", 0.4621, 0.1523, 0.3598], ["O", "2i", 0.1323, 0.4598, 0.7862], ["O", "2i", 0.1925, 0.0783, 0.9329], ["O", "2i", 0.2094, 0.0543, 0.4378], ["O", "2i", 0.2642, 0.6148, 0.5402], ["O", "2i", 0.2929, 0.5812, 0.0448], ["O", "2i", 0.3172, 0.2636, 0.2344], ["O", "2i", 0.3982, 0.1195, 0.7095]], "relaxed_in": "r²SCAN", "starting_structure": "a measured one from the Crystallography Open Database"}, "ground_state": {"method": "r²SCAN", "program": "dft", "energy_above_hull_meV_per_atom": 9, "band_gap_eV": 3.12, "magnetic_order": "none"}, "notes_on_the_results": {"notes": ["The gap with spin–orbit coupling is HSE06's, less the 0.01 eV that the coupling takes from the gap in r²SCAN on this structure.", "The remaining notes are on the crystal's structure and ground state.", "The crystal lies 9 meV per atom above another structure of this formula, a measured one (COD 9009746) in space group P2_1/c."]}, "run_times": {"this_property": ["HSE06 single point with band energies (22 atoms, 24 k-points, bands at 2 k-points): 2.0 min on 16 vCPUs (AMD EPYC).", "r²SCAN+SOC single point with band energies (22 atoms, 40 k-points, with a search for the band edges): 14 min on 16 vCPUs (Intel Xeon).", "Together these used 4.3 vCPU-hours.", "Of these, the runs added for a study of the band edges with spin–orbit coupling used 3.8 vCPU-hours."]}}